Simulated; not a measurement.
{"reaction": "[La(H₂O)₉]³⁺ + C₂H₃O₂⁻ ⇌ [La(C₂H₃O₂)(H₂O)₈]²⁺ + H₂O", "what": "Binding of C₂H₃O₂⁻, to give La(III) with 1 × acetate, at a net charge of +2", "ligand": {"name": "acetate", "as_a_neutral_molecule": "C₂H₄O₂", "SMILES_without_its_movable_protons,_and_with_its_donors_numbered": "[O-:1]C(C)=[O:2]"}, "about": "An equilibrium in water at 25 °C and infinite dilution, of the sort that decides what wet etches, cleans and polishes dissolve and keep in solution. A complex here has one central atom, and is given in its lowest form found, with whatever number of bound waters that has. Ions and ligands are crossed to fill series, so many of these species would really precipitate, polymerise or react further, or form too slowly to be seen, and none of that is considered.", "series": ["Binding of C₂H₃O₂⁻, to give M(III) with 1 × acetate, at a net charge of +2", "Binding of L, with a charge of −1, to give La(III) with 1 × L, at a net charge of +2", "Binding of C₂H₃O₂⁻, to give La(III) with n × acetate, at a net charge of +3 − n"], "method": {"solvent": "There are two models of the water, both inside a continuum. The fuller one gives each solute 12 explicit outer waters, beyond any that are bound to its centre. The other has no outer waters. The continuum has no hydrogen bonds, and hydrates small or highly charged ions too weakly, so without outer waters a reaction that neutralises charge is often too favourable by many powers of ten.", "structures": "The learned potential OrbMol-v2, with a cheap continuum and corrections from DFT, searched the number of bound waters, the donors, the protons' places, the shape and the conformation. The lowest forms were then relaxed in B3LYP-D4 by PySCF, in C-PCM water with SMD's radii, with def2-SVP on H to F, def2-TZVP on heavier atoms (less the main groups' f functions), and diffuse functions on N, chalcogens and halogens. They were ranked by their free energy in ωB97M-V, the main method, less 8 kJ/mol for each bound water, which is our estimate of its gain from outer waters. The lowest was given outer waters, as were any close second and any likely form with one or two more bound waters, which may last only among outer ones. The lowest of those was then taken, by that method and the potential's vibrations, or by DFT's own where those were in doubt. It's used in every method. The model with no outer waters uses the form from which that cluster was begun, which needn't be its own lowest. Except under its clusters, a species is described below as it is with no outer waters.", "outer_waters": "The learned potential searched about 250 arrangements of the outer waters on that form, and B3LYP-D4 relaxed the whole of the likeliest cluster in which the solute keeps its protons and ligands. Its vibrations are from one-sided differences of DFT's forces, less the potential's estimate of their anharmonic error. A solute X has the chemical potential of X(H₂O)₁₂, less that of (H₂O)₁₂ at a twelfth of the liquid's concentration. One minimum so stands for the liquid's many arrangements. Bound waters may come off as it relaxes, which leaves more than 12 outer ones, and those further ones are subtracted at water's own chemical potential. The solute's conformation isn't searched again among the waters, so it may keep an inner hydrogen bond that they would really open. A free ligand, or an ion with only water's ligands, usually has the mean of two or three independent searches. Any CCSD(T) value with outer waters is ωB97M-V's, plus what CCSD(T) changes in the reaction without them, in which each proton is for this counted as H₃O⁺ less H₂O. There is none if a species has another form among the waters.", "free_energies": "All methods share the terms for nuclear motion: a rigid rotor with B3LYP-D4's unscaled harmonic vibrations, from differences of its forces, with Grimme's free-rotor entropy for modes under about 100 cm⁻¹. Small imaginary wavenumbers, which waters' nearly free turns often give, count as real. The terms include the spin's multiplicity and the symmetry number, which for a complex and its clusters is that of its donors on the nearest ideal polyhedron, halved if it's chiral and its ligand isn't. A linear complex has the whole molecule's, if that is larger. Other forms, conformers and orbital degeneracy aren't counted. Solutes are at 1 mol/L, and water is the pure liquid.", "stand_ins": "So it searched again, with a closed-shell element standing in for the centre, for the forms and outer waters of [La(H₂O)₉]³⁺, and for the forms and outer waters of [La(C₂H₃O₂)(H₂O)₈]²⁺. DFT relaxed both results with the real element, and the second was taken if it was clearly lower or a new form.", "energies": "Final energies are single points by PySCF, in the def2-TZVPD basis with density fitting, in SMD's continuum of water at 25 °C, with SMD18's radii for Br and I and at least 2 Å for each metal. Elements past Kr have def2's scalar-relativistic core potentials, and there is no other relativity, no spin–orbit coupling and no counterpoise correction. The second continuum is C-PCM, with 1.2 times the van der Waals radii (1.32 Å for H, and at least 2.4 Å for metals) and no surface tensions. The values in a vacuum are on the same structures. There most ions with two or more negative charges don't bind their last electrons, which only the basis holds in.", "water": "With outer waters, a water molecule's chemical potential is the step from (H₂O)₁₂ to (H₂O)₁₃, by the means of about 16 searches of each. Without them, it's that of one molecule in the continuum, at 55.34 mol/L.", "properties": "Charges, spins and Wiberg's bond orders are of ωB97M-V's orbitals in SMD, in intrinsic atomic orbitals that are built on the free atoms' Hartree–Fock orbitals. The frontier levels are that calculation's too, where the lowest empty one is often a diffuse state, and the dipole is about the centre of mass.", "tests": "Of 464 species that were searched again with twice the starts, 13 came out over 14 kJ/mol lower with outer waters, which is 2.5 powers of ten in a constant, and 13 as much higher. The largest fall was 25 kJ/mol. Of 925 searches of outer waters on ions that had several, 1 ended over 25 kJ/mol above their middle one, or the lower of two. Such a stray is left out, but wouldn't be noticed in a complex with a ligand, which nearly always has only one. In 189 reactions with no outer waters, ωB97M-V/def2-QZVPPD was 2.9 kJ/mol from the main method on average (4.2% of their free energies' mean size). In 189 reactions with no outer waters, ωB97M-V by Psi4 was 0.9 kJ/mol from the main method on average (1.3% of their free energies' mean size).", "runs": "The runs below include those on rival forms, whose warnings needn't apply to the forms that are used."}, "results": [{"model": "with 12 outer waters", "equation": "[La(H₂O)₉]³⁺ + C₂H₃O₂⁻ ⇌ [La(C₂H₃O₂)(H₂O)₈]²⁺ + H₂O", "known_error": "Against 553 binding constants that were measured, or follow from measured constants, ωB97M-V's values with 12 outer waters were 2.5 powers of ten off on average (50% of their mean size), with a mean error of +1.8. The other methods' average misses were: PBE0-D3(BJ) 3.3, r²SCAN-D4 2.9, CCSD(T) 2.5 (on 131). Between like-charged cases that differ only in the ion or the ligand, the 2741 changes were off by 67% of their measured mean size, and 92% of the 1754 of a power of ten or more had the right sign. Within one oxidation state, the 2708 changes were off by 67% of their measured mean size, and 92% of the 1736 of a power of ten or more had the right sign. The check of ωB97M-V, whose marks were 2 powers of ten, 50% and 85%, was missed. For the 270 with a ligand that we class, like this one, as binding by one donor, the mean error was +0.3, with a standard deviation of 1.9. For the 51 with this case's charges, the mean error was +0.3, with a standard deviation of 2.1. For the 10 with this ion, the mean error was +0.7, with a standard deviation of 3.6. For the 17 with this ligand, the mean error was +0.6, with a standard deviation of 1.3.", "scatter": "Independent searches of one solute's outer waters scatter by about 6 kJ/mol, which here is a standard deviation of about 1.4 in the value.", "log₁₀ K of binding": {"ωB97M-V": 1.2, "PBE0-D3(BJ)": 2.6, "r²SCAN-D4": 1.8}, "agreement": "The 3 methods agree in sign, and span 1.4, or 117% of ωB97M-V's value. They share the structures and the model of the water, whose errors aren't in that spread."}, {"model": "with no outer waters", "equation": "[La(H₂O)₉]³⁺ + C₂H₃O₂⁻ ⇌ [La(C₂H₃O₂)(H₂O)₈]²⁺ + H₂O", "known_error": "Against 553 binding constants that were measured, or follow from measured constants, ωB97M-V's values with no outer waters were 9.3 powers of ten off on average (185% of their mean size), with a mean error of +9.3. The other methods' average misses were: PBE0-D3(BJ) 10.0, r²SCAN-D4 10.1, LC-ωPBE-D3(BJ) 10.4, CCSD(T) 9.1 (on 188). Between like-charged cases that differ only in the ion or the ligand, the 2741 changes were off by 121% of their measured mean size, and 93% of the 1754 of a power of ten or more had the right sign. Within one oxidation state, the 2708 changes were off by 120% of their measured mean size, and 93% of the 1736 of a power of ten or more had the right sign. The check of ωB97M-V, whose marks were 2 powers of ten, 50% and 85%, was missed. For the 270 with a ligand that we class, like this one, as binding by one donor, the mean error was +6.9, with a standard deviation of 5.1. For the 51 with this case's charges, the mean error was +10.5, with a standard deviation of 5.4. For the 10 with this ion, the mean error was +6.9, with a standard deviation of 5.5. For the 17 with this ligand, the mean error was +5.8, with a standard deviation of 2.4.", "log₁₀ K of binding": {"ωB97M-V": 5.6, "PBE0-D3(BJ)": 5.9, "r²SCAN-D4": 6.4, "LC-ωPBE-D3(BJ)": 5.1}, "agreement": "The 4 methods agree in sign, and span 1.3, or 23% of ωB97M-V's value. They share the structures and the model of the water, whose errors aren't in that spread.", "in_another_continuum": {"ωB97M-V in C-PCM": 12.2}}], "free_energy's_parts_kJ_per_mol": {"ωB97M-V energy in a vacuum": -1203.1, "ωB97M-V SMD solvation": 1139.0, "B3LYP-D4 nuclear motion, with spin and symmetry": 32.2, "total with no outer waters": -31.9, "ωB97M-V change to the model with outer waters": 25.2, "total with 12 outer waters": -6.8}, "species": [{"species": "[La(H₂O)₉]³⁺", "spin": "singlet", "coordination_number": 9, "shape": "tricapped trigonal prismatic", "bonds_to_the_centre": [{"donor": "H₂O", "B3LYP-D4_lengths_Å": [2.641, 2.646, 2.65, 2.651, 2.655, 2.655, 2.656, 2.662, 2.664], "ωB97M-V_bond_orders": [0.26, 0.25, 0.25, 0.25, 0.25, 0.25, 0.24, 0.24, 0.24]}], "ωB97M-V_charges_e": {"La": 1.75, "H₂O, on average": 0.14}, "most_positive_proton": {"on": "O", "ωB97M-V_charge_e": 0.426, "B3LYP-D4_bond_length_Å": 0.97}, "ωB97M-V_levels_eV": {"highest filled": -12.187, "lowest empty": 0.184}, "ωB97M-V_dipole_D": 1.79, "ωB97M-V_SMD_solvation_energy_kJ_per_mol": -1807.2, "B3LYP-D4_zero_point_energy_kJ_per_mol": 554.2, "symmetry_number": 6, "searched": {"relaxations by the learned potential": 528, "constitutions ranked by DFT": 21, "forms that DFT began to relax": 13}, "other_forms": [{"form": "[La(H₂O)₈]³⁺", "spin": "singlet", "shape": "square antiprismatic", "donors": {"H₂O": 8}, "free_energy_above_it_with_no_outer_waters_kJ_per_mol": {"ωB97M-V": 7.3, "PBE0-D3(BJ)": 3.0, "r²SCAN-D4": 10.3, "LC-ωPBE-D3(BJ)": 1.9}}, {"form": "[La(H₂O)₁₀]³⁺", "spin": "singlet", "shape": "bicapped square antiprismatic", "donors": {"H₂O": 10}, "free_energy_above_it_with_no_outer_waters_kJ_per_mol": {"ωB97M-V": 26.3, "PBE0-D3(BJ)": 30.6, "r²SCAN-D4": 25.0, "LC-ωPBE-D3(BJ)": 33.5}}], "forms_compared_with_outer_waters": {"about": "Each is from its own search, and as DFT left it. Their free energies are by ωB97M-V and the learned potential's vibrations, and are unsure by about 10 kJ/mol. ", "forms": [{"form": "[La(H₂O)₉]³⁺", "spin": "singlet", "shape": "capped square antiprismatic", "donors": {"H₂O": 9}, "free_energy_kJ_per_mol": 0}, {"form": "[La(H₂O)₈]³⁺", "spin": "singlet", "shape": "dodecahedral", "donors": {"H₂O": 8}, "free_energy_kJ_per_mol": 6}]}, "its_clusters_with_outer_waters": [{"hydrogen_bonds_given_to_the_outer_waters": 17, "hydrogen_bonds_taken_from_them": 7, "ωB97M-V_charge_on_them_e": 0.63, "B3LYP-D4_bonds_to_the_centre_Å": {"H₂O": [2.608, 2.65, 2.668, 2.682, 2.689, 2.706, 2.726, 2.734, 2.77]}, "ωB97M-V_chemical_potential_less_that_with_no_outer_waters_kJ_per_mol": 7.0}, {"hydrogen_bonds_given_to_the_outer_waters": 17, "hydrogen_bonds_taken_from_them": 4, "ωB97M-V_charge_on_them_e": 0.75, "B3LYP-D4_bonds_to_the_centre_Å": {"H₂O": [2.608, 2.616, 2.645, 2.663, 2.668, 2.675, 2.704, 2.715, 2.719]}, "ωB97M-V_chemical_potential_less_that_with_no_outer_waters_kJ_per_mol": -7.0}]}, {"species": "C₂H₃O₂⁻", "spin": "singlet", "ωB97M-V_most_negative_donor's_charge_e": -0.8, "ωB97M-V_levels_eV": {"highest filled": -9.431, "lowest empty": 1.207}, "ωB97M-V_dipole_D": 5.56, "ωB97M-V_SMD_solvation_energy_kJ_per_mol": -301.2, "B3LYP-D4_zero_point_energy_kJ_per_mol": 126.5, "symmetry_number": 1, "searched": {"relaxations by the learned potential": 132, "constitutions ranked by DFT": 1, "forms that DFT began to relax": 1}, "its_clusters_with_outer_waters": [{"hydrogen_bonds_given_to_the_outer_waters": 0, "hydrogen_bonds_taken_from_them": 5, "ωB97M-V_charge_on_them_e": -0.38, "ωB97M-V_chemical_potential_less_that_with_no_outer_waters_kJ_per_mol": -10.3}, {"hydrogen_bonds_given_to_the_outer_waters": 0, "hydrogen_bonds_taken_from_them": 6, "ωB97M-V_charge_on_them_e": -0.39, "ωB97M-V_chemical_potential_less_that_with_no_outer_waters_kJ_per_mol": -15.6}, {"hydrogen_bonds_given_to_the_outer_waters": 0, "hydrogen_bonds_taken_from_them": 5, "ωB97M-V_charge_on_them_e": -0.39, "ωB97M-V_chemical_potential_less_that_with_no_outer_waters_kJ_per_mol": -14.6}]}, {"species": "[La(C₂H₃O₂)(H₂O)₈]²⁺", "spin": "singlet", "coordination_number": 9, "shape": "tricapped trigonal prismatic", "bonds_to_the_centre": [{"donor": "carboxyl O of C₂H₃O₂", "B3LYP-D4_lengths_Å": [2.588], "ωB97M-V_bond_orders": [0.3]}, {"donor": "H₂O", "B3LYP-D4_lengths_Å": [2.646, 2.653, 2.655, 2.655, 2.66, 2.668, 2.67, 2.69], "ωB97M-V_bond_orders": [0.26, 0.24, 0.25, 0.25, 0.24, 0.24, 0.24, 0.23]}], "ωB97M-V_charges_e": {"La": 1.71, "C₂H₃O₂": -0.65, "H₂O, on average": 0.12}, "most_positive_proton": {"on": "O", "ωB97M-V_charge_e": 0.426, "B3LYP-D4_bond_length_Å": 0.97}, "ωB97M-V_levels_eV": {"highest filled": -10.311, "lowest empty": 0.279}, "ωB97M-V_dipole_D": 15.79, "ωB97M-V_SMD_solvation_energy_kJ_per_mol": -938.6, "B3LYP-D4_zero_point_energy_kJ_per_mol": 630.3, "symmetry_number": 2, "searched": {"relaxations by the learned potential": 704, "constitutions ranked by DFT": 85, "forms that DFT began to relax": 21}, "other_forms": [{"form": "[La(C₂H₃O₂)(H₂O)₇]²⁺", "spin": "singlet", "shape": "tricapped trigonal prismatic", "donors": {"carboxyl O of C₂H₃O₂": 2, "H₂O": 7}, "free_energy_above_it_with_no_outer_waters_kJ_per_mol": {"ωB97M-V": -8.0, "PBE0-D3(BJ)": -5.1, "r²SCAN-D4": -3.6, "LC-ωPBE-D3(BJ)": -11.1}}, {"form": "[La(C₂H₃O₂)(H₂O)₇]²⁺", "spin": "singlet", "shape": "dodecahedral", "donors": {"carboxyl O of C₂H₃O₂": 1, "H₂O": 7}, "free_energy_above_it_with_no_outer_waters_kJ_per_mol": {"ωB97M-V": 5.2, "PBE0-D3(BJ)": 1.6, "r²SCAN-D4": 7.6, "LC-ωPBE-D3(BJ)": -0.1}}], "B3LYP-D4_harmonic_wavenumbers_cm⁻¹": "12 17 33 36 41 54 67 68 77 79 81 85 91 101 103 113 115 120 123 129 138 144 150 180 192 198 203 206 211 219 230 232 240 242 252 255 264 268 295 321 326 340 365 367 373 379 389 449 470 485 495 623 655 797 860 957 1019 1049 1344 1399 1425 1465 1524 1557 1559 1561 1563 1565 1567 1596 1605 3042 3123 3160 3370 3416 3706 3759 3760 3760 3761 3762 3812 3812 3820 3838 3839 3840 3842 3842", "B3LYP-D4_atoms_Å": "La 0.000 0.000 0.000; O -1.972 1.438 0.863; C -2.061 2.220 1.859; C -3.383 2.902 2.132; O -1.093 2.442 2.649; H -3.821 2.464 3.044; H -4.087 2.775 1.299; H -3.220 3.972 2.330; O 2.413 -0.829 0.734; O 0.968 2.326 0.837; O 1.879 0.890 -1.647; O 0.099 -0.030 2.666; O -2.469 -1.035 -0.262; O -0.103 -2.517 0.854; O -1.125 1.455 -1.935; O 0.122 -1.555 -2.137; H 2.590 -0.826 1.688; H 3.126 -0.304 0.337; H 0.362 2.509 1.596; H 1.862 2.299 1.211; H 1.819 0.572 -2.562; H 1.919 1.857 -1.717; H -0.481 -0.688 3.079; H -0.312 0.848 2.860; H -2.971 -0.251 0.023; H -2.762 -1.213 -1.169; H -0.834 -3.042 0.492; H 0.694 -3.051 0.706; H -1.070 1.111 -2.840; H -2.068 1.625 -1.781; H -0.398 -2.373 -2.099; H -0.107 -1.148 -2.988", "forms_compared_with_outer_waters": {"about": "Each is from its own search, and as DFT left it. Their free energies are by ωB97M-V and the learned potential's vibrations, and are unsure by about 10 kJ/mol. ", "forms": [{"form": "[La(C₂H₃O₂)(H₂O)₈]²⁺", "spin": "singlet", "shape": "capped square antiprismatic", "donors": {"carboxyl O of C₂H₃O₂": 1, "H₂O": 8}, "free_energy_kJ_per_mol": 0}, {"form": "[La(C₂H₃O₂)(H₂O)₇]²⁺", "spin": "singlet", "shape": "capped square antiprismatic", "donors": {"carboxyl O of C₂H₃O₂": 2, "H₂O": 7}, "free_energy_kJ_per_mol": 20}]}, "its_clusters_with_outer_waters": [{"hydrogen_bonds_given_to_the_outer_waters": 11, "hydrogen_bonds_taken_from_them": 5, "ωB97M-V_charge_on_them_e": 0.43, "B3LYP-D4_bonds_to_the_centre_Å": {"carboxyl O of C₂H₃O₂": [2.628], "H₂O": [2.629, 2.644, 2.648, 2.662, 2.677, 2.683, 2.701, 2.739]}, "ωB97M-V_chemical_potential_less_that_with_no_outer_waters_kJ_per_mol": 2.6}], "the_first_cluster's_B3LYP-D4_atoms_Å": "La 0.000 0.000 0.000; O -1.903 1.547 0.945; C -2.121 2.017 2.102; C -3.302 2.944 2.294; O -1.372 1.775 3.099; H -3.757 2.798 3.284; H -4.051 2.809 1.503; H -2.930 3.981 2.248; O 2.448 -1.006 0.444; O 0.990 1.907 1.596; O 1.773 1.605 -1.336; O -0.259 -0.622 2.557; O -2.468 -0.951 -0.133; O -0.131 -2.692 0.171; O -1.272 1.535 -1.764; O 0.437 -0.952 -2.412; H 2.509 -1.120 1.428; H 3.165 -0.371 0.216; H 0.324 1.948 2.317; H 1.875 1.754 2.020; H 1.675 1.514 -2.296; H 1.515 2.537 -1.116; H -0.723 -1.448 2.806; H -0.740 0.162 2.926; H -3.001 -0.161 0.048; H -2.817 -1.336 -0.972; H -0.714 -3.130 -0.490; H 0.757 -3.093 0.004; H -1.601 1.020 -2.537; H -2.056 1.822 -1.268; H 0.687 -1.886 -2.589; H -0.290 -0.740 -3.038; O 3.111 -5.206 1.672; H 4.056 -5.194 1.889; H 2.667 -4.758 2.432; O -0.753 -3.320 2.732; H -0.601 -3.211 1.757; H -1.509 -3.918 2.825; O 4.153 1.075 -0.125; H 3.411 1.390 -0.696; H 4.942 1.038 -0.686; O 3.472 1.392 2.591; H 3.876 1.290 1.703; H 3.296 0.478 2.892; O -3.202 -2.136 -2.495; H -4.092 -2.478 -2.664; H -2.611 -2.925 -2.385; O 2.355 -1.159 3.163; H 2.308 -2.102 3.435; H 1.409 -0.892 3.080; O 1.139 -3.611 -2.790; H 1.651 -3.915 -3.553; H 1.713 -3.731 -1.993; O 2.414 -3.584 -0.412; H 2.644 -2.666 -0.136; H 2.724 -4.185 0.311; O 0.957 3.933 -0.225; H 0.955 3.345 0.570; H 1.645 4.593 -0.055; O -1.838 -0.202 -3.792; H -2.447 -0.914 -3.474; H -2.025 -0.067 -4.733; O -1.391 -4.044 -1.921; H -1.619 -4.978 -1.802; H -0.512 -4.030 -2.374; O 1.773 -3.841 3.652; H 1.768 -4.219 4.544; H 0.821 -3.743 3.394"}], "run_times": ["a search by a learned potential (OrbMol-v2, with a cheap continuum), with single points by B3LYP-D4 in C-PCM water in PySCF, 3 runs (3 to 31 atoms): 18 to 610 s each on 8 vCPUs (AMD EPYC, Intel Xeon).", "relaxation of the likeliest forms by B3LYP-D4 in C-PCM water, in PySCF, 9 runs (25 to 31 atoms): 194 to 1,680 s each on 8 vCPUs (AMD EPYC, Intel Xeon).", "a search by a learned potential (OrbMol-v2, with a cheap continuum), with single points and forces by B3LYP-D4 in C-PCM water in PySCF, 3 runs (31 to 35 atoms): 472 to 1,495 s each on 8 vCPUs (AMD EPYC).", "a search by a learned potential (OrbMol-v2, with a cheap continuum and a closed-shell stand-in for the centre), with single points by B3LYP-D4 in C-PCM water in PySCF (28 atoms): 480 s on 8 vCPUs (AMD EPYC).", "a search by a learned potential (OrbMol-v2, with a cheap continuum and a closed-shell stand-in for the centre), with single points and forces by B3LYP-D4 in C-PCM water in PySCF, 3 runs (31 to 32 atoms): 455 to 1,688 s each on 8 vCPUs (AMD EPYC, Intel Xeon).", "relaxation of the likeliest forms by B3LYP-D4 in C-PCM water, in PySCF, 2 runs (3 to 7 atoms): 17 to 29 s each on 4 vCPUs (AMD EPYC).", "vibrations by B3LYP-D4 in C-PCM water, in PySCF, 2 runs (3 to 7 atoms): 5 to 31 s each on 4 vCPUs (AMD EPYC).", "def2-TZVPD single points in PySCF, in four functionals in SMD water, and in ωB97M-V also in C-PCM and a vacuum, 8 runs (3 to 28 atoms): 11 to 1,044 s each on 4 vCPUs (AMD EPYC, Intel Xeon).", "def2-TZVPD single points in PySCF, with no result as it ran out of memory, 2 runs: 41 to 49 s each on 4 vCPUs (AMD EPYC, Intel Xeon).", "def2-TZVPD single points in PySCF, in four functionals in SMD water, and in ωB97M-V also in C-PCM and a vacuum, 8 runs (29 to 35 atoms): 647 to 977 s each on 8 vCPUs (AMD EPYC, Intel Xeon).", "vibrations by B3LYP-D4 in C-PCM water, in PySCF, 9 runs (25 to 32 atoms): 797 to 1,913 s each on 16 vCPUs (AMD EPYC, Intel Xeon).", "a search of outer waters by a learned potential (OrbMol-v2, with a cheap continuum), 9 runs (43 to 68 atoms): 577 to 1,423 s each on 32 vCPUs (AMD EPYC, Intel Xeon).", "relaxation with outer waters by B3LYP-D4 in C-PCM water, in PySCF, 11 runs (43 to 64 atoms): 378 to 1,263 s each on 16 vCPUs (AMD EPYC, Intel Xeon).", "a search of outer waters by a learned potential (OrbMol-v2, with a cheap continuum), with a closed-shell stand-in for the centre, 6 runs (61 to 68 atoms): 1,548 to 3,139 s each on 32 vCPUs (AMD EPYC, Intel Xeon).", "def2-TZVPD single points in PySCF, in three functionals in SMD water, 6 runs (61 to 68 atoms): 777 to 1,388 s each on 32 vCPUs (AMD EPYC, Intel Xeon).", "vibrations with outer waters by B3LYP-D4 in C-PCM water, in PySCF, 13 runs (43 to 68 atoms): 1,061 to 4,060 s each on 32 vCPUs (AMD EPYC, Intel Xeon).", "def2-TZVPD single points in PySCF, in three functionals in SMD water, 3 runs (43 atoms): 897 to 1,159 s each on 8 vCPUs (AMD EPYC).", "relaxation of the likeliest forms by B3LYP-D4 in C-PCM water, in PySCF, 2 runs (32 to 35 atoms): 1,170 to 2,943 s each on 16 vCPUs (AMD EPYC).", "relaxation with outer waters by B3LYP-D4 in C-PCM water, in PySCF, 4 runs (65 to 68 atoms): 940 to 2,548 s each on 32 vCPUs (AMD EPYC, Intel Xeon)."]}